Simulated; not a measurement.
{"formula": "Ba5Nd8Mn4O21", "space_group": "I4/m", "property": "Bader charges", "method": {"name": "r²SCAN+U (U = 1.7 eV on Mn), with Bader's analysis of the density", "program": "our DFT code", "known_error": "In our tests on ten compounds of lanthanides with 4f in the core, our DFT code's charge on the lanthanide was 0.03 to 0.08 e higher than VASP's, and no other element's differed by more."}, "notes": ["A Bader charge is not an oxidation state: in a salt it's usually smaller, and in an alloy it also counts how the atoms share the space.", "Our own script averages the atoms' charges, and gives any maximum of the density on a bond between two like atoms of a non-metal or metalloid to those atoms.", "The remaining notes are on the crystal's structure and ground state.", "Nd is calculated as trivalent, with its 4f electrons held in the core, so their moment and levels are left out. Its PAW file is pslibrary's, regenerated with an added f projector that was set by agreement with VASP.", "In our tests on oxides of divalent Mn or Ni, the gap in r²SCAN with a U was mostly too narrow, by up to 1.8 eV.", "r²SCAN+U can choose the wrong magnetic order, or give one to a crystal that really has none."], "caution": "The crystal's structure or ground state is in some doubt; see the notes after the results.", "structure": {"cell": {"a": 14.272, "c": 5.908}, "sites": [["Ba", "2a", 0, 0, 0], ["Ba", "8h", 0.1357, 0.469, 0], ["Nd", "8h", 0.1681, 0.7531, 0], ["Nd", "8h", 0.3562, 0.5887, 0], ["Mn", "8h", 0.0405, 0.253, 0], ["O", "2b", 0, 0, 0.5], ["O", "8h", 0.0316, 0.6229, 0], ["O", "16i", 0.0458, 0.8207, 0.2469], ["O", "16i", 0.1469, 0.2608, 0.2448]], "relaxed_in": "r²SCAN+U (U = 1.7 eV on Mn)", "starting_structure": "a measured one from the Crystallography Open Database"}, "values": {"mean_charges_e": {"Ba": 1.53, "Nd": 2.12, "Mn": 1.41, "O": -1.44}, "mean_basin_volumes_Å3": {"Ba": 24.6, "Nd": 16.1, "Mn": 10.6, "O": 14.6}}, "ground_state": {"method": "r²SCAN+U", "program": "our DFT code", "energy_above_hull_meV_per_atom": 0, "magnetic_order_without_4f_moments": "antiferromagnetic"}, "notes_on_the_results": {"notes": ["The remaining notes are on the crystal's structure and ground state.", "The lowest calculated mixture of competing phases rests on the fitted energy of Mn, with which that metal's compounds are usually off by 0.1 eV for each of its atoms, and seldom by over 0.3. Alloys and other metal-rich compounds of Mn are left out in r²SCAN+U, and one of them might lower the mixture."]}, "run_times": {"this_property": ["Our DFT code, r²SCAN+U single point with Bader charges (76 atoms, 48 k-points, spin-polarised): 3.0 min on 32 vCPUs (AMD EPYC)."]}}